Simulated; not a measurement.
{"formula": "Rb2Na4Be2O5", "space_group": "P4_2/mnm", "property": "refractive index and optical absorption", "method": {"name": "r²SCAN by independent particles, moved to HSE06's gap, without excitons, local fields, phonons or spin–orbit coupling", "program": "dft", "known_error": "In our tests on 54 crystals with direct gaps over 1.2 eV, it missed the refractive index measured below the gap by 3% on average, while Abbe numbers were about a quarter too high, and absorption near the edge was often only half the measured."}, "notes": ["The onsets rest on HSE06's gap, which is too narrow in such oxides, and leave out excitons, which lower a real edge and so take back some of that error: little of it in MgO, and more than all of it in cubic Li₂O.", "The remaining notes are on the crystal's structure and ground state.", "The gap in r²SCAN is typically 20 to 30% too narrow, by our tests."], "structure": {"cell": {"a": 6.09, "c": 9.814}, "sites": [["Rb", "4f", 0.3154, 0.3154, 0], ["Na", "4d", 0, 0.5, 0.25], ["Na", "4e", 0, 0, 0.2276], ["Be", "4g", 0.1832, 0.8168, 0], ["O", "2a", 0, 0, 0], ["O", "8j", 0.2332, 0.2332, 0.359]], "relaxed_in": "r²SCAN", "starting_structure": "a guess, made by putting other elements into another crystal's structure, and relaxing or resizing it with learned potentials"}, "values": {"refractive_index_at_long_wavelengths": 1.63, "electronic_permittivity": 2.66, "refractive_index_at_589_nm": 1.66, "refractive_index_at_589_nm_by_polarisation": {"across c": 1.66, "along c": 1.65}, "birefringence_at_long_wavelengths": 0.01, "birefringence_at_589_nm": 0.01, "abbe_number": 37, "onset_of_direct_absorption_at_1_per_μm_eV": 4.62, "onset_above_band_gap_eV": 0.48, "onset_of_direct_absorption_at_10_per_μm_eV": 5.9, "direct_absorption_at_589_nm_per_μm": 0, "efficiency_of_an_ideal_solar_cell_0.5_μm_thick_by_direct_absorption_percent": 0.0}, "ground_state": {"method": "r²SCAN", "program": "dft", "energy_above_hull_meV_per_atom": 0, "magnetic_order": "none"}, "notes_on_the_results": {"notes": ["Every transition is moved up by 0.95 eV, which makes the least direct gap 4.14 eV, as in HSE06. That is also its band gap.", "The transition across r²SCAN's least direct gap, at Γ, is forbidden or nearly so: its Kane energy 2|p|²/m is under 0.01 eV. The first transition at that point whose mean Kane energy is 1 eV or more lies 0.46 eV higher.", "Direct absorption that is under 1 per μm, but can still matter in a thick piece, begins at the least direct gap of 4.14 eV.", "Some polarisation reaches 1 per μm at 4.61 eV, and at 4.74 eV all of them do, a spread of 0.13 eV. By axis, it is first reached at 4.61 eV across c and 4.74 eV along c.", "Up to 11 eV, the mean ε₂, smoothed by 0.1 eV, has a peak of 3.9 at 7.9 eV."]}, "run_times": {"this_property": ["HSE06 single point with band energies (26 atoms, 18 k-points, bands at 4 k-points): 24 s on 16 vCPUs (Intel Xeon).", "r²SCAN single point with independent-particle optics (26 atoms, 75 k-points, 166 bands, k·p interpolation between the k-points): 2.1 min on 4 vCPUs (Intel Xeon).", "r²SCAN single point with independent-particle optics (26 atoms, 75 k-points, 1 k-point for the optics, 41 empty bands): 39 s on 4 vCPUs (Intel Xeon).", "Together these used 18 vCPU-minutes."]}}